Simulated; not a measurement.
{"material": "amorphous Ge₀.₈Ga₀.₂O₁.₉ on GaN", "family": "amorphous insulators on GaN and silicon carbide", "design": {"channel": "GaN", "host": "Ge", "guest": "Ga", "share": 0.2, "nitrogen": 0}, "what": "one periodic stack of amorphous Ge₀.₈Ga₀.₂O₁.₉ and GaN(0001), with two interfaces", "formula": "Ga128Ge32H18N120O85", "method": "Quenched from the melt with the learned potential PET-MAD, and partly relaxed in r²SCAN with the channel's inner planes held. The barriers use this stack's line-up, HSE06 edges for the channel, and dielectric-dependent PBE0 edges for the vibrating glass. The channel is two mirrored halves, whose backs are capped with hydrogen and face each other across a gap.", "check_against_measurements": {"summary": "Barriers for holes were compared with 18 photoemission values from three groups, mostly of simple oxides on GaN. A change of insulator within one group's values was 0.63 eV off, against 1.03 eV for predicting no change, but among the metal oxides alone it was hardly better than predicting no change. Barriers for electrons failed the same check (1.6 eV off, no better than no change), and oxynitrides, the interface's own dipole and the other properties are unchecked.", "properties": {"barrier for holes": {"bar": "missed, with an error in a change of 0.63 eV, where 0.5 was allowed and predicting no change gives 1.03", "least_change_taken_as_resolved": "0.65 eV"}}, "failed": {"barrier for electrons": "an error in a change of 1.63 eV, against a bar of 0.50 and 1.60 for predicting no change"}}, "known_limit": "Against 12 measured cases on GaN and SiC, ten of this method's conduction edges were within about 0.8 eV, as often high as low. MgO's was about 3 eV too low, and that of an oxide of Al and Ti 1.5 eV too high. So a change in the barrier for electrons between insulators was no better than predicting none.", "caveats": ["By our own rule, a cell is partly crystallised if its cations' strongest Bragg peak is over half a perfect crystal's. Glassy ones have 0.15 to 0.4 of it, and some lie between.", "The hybrid's gaps of these glasses can miss those of real films by about 2 eV either way. Silica's is 9.9 eV against a measured 8.9 (Afanas'ev and Stesmans, 2000), and MgO's barriers on GaN are 2.3 eV for holes and 0.1 for electrons, against a measured 1.2 and 2.8 (Supardan and colleagues, 2019)."], "quench_ps": 13.8, "partly_crystallised": false, "strongest_bragg_peak_of_the_cations": 0.253, "barriers_ev": {"electrons": 1.078, "holes": 2.246}, "r2scan_gap_at_one_k_point_ev": 2.166, "largest_force_left_ev_angstrom": 0.064, "structure_from_learned_potential": {"lattice_angstrom": [[9.567, 5.524, 0.0], [-9.567, 5.524, 0.0], [0.0, 0.0, 47.953]], "sites_fractional": [["Ga", 0.9973, 0.4933, 0.5845], ["Ga", 0.1601, 0.825, 0.5853], ["Ga", 0.9956, 0.9941, 0.5827], ["Ga", 0.1629, 0.3271, 0.5855], ["Ga", 0.3331, 0.6692, 0.5864], ["Ga", 0.3285, 0.1617, 0.5848], ["Ga", 0.4957, 0.4946, 0.5832], ["Ga", 0.6553, 0.8224, 0.5839], ["Ga", 0.5012, 0.0017, 0.5891], ["Ga", 0.6645, 0.3314, 0.5843], ["Ga", 0.8295, 0.6632, 0.581], ["Ga", 0.8313, 0.1633, 0.5838], ["N", 0.1601, 0.6609, 0.5713], ["N", 0.3299, 0.9936, 0.5738], ["N", 0.1621, 0.1616, 0.5708], ["N", 0.3289, 0.4978, 0.5728], ["N", 0.4969, 0.8375, 0.5718], ["N", 0.4953, 0.3264, 0.571], ["N", 0.6621, 0.6595, 0.5694], ["N", 0.8266, 0.9914, 0.5722], ["N", 0.6643, 0.1647, 0.5718], ["N", 0.8333, 0.4972, 0.5713], ["N", 0.9981, 0.8302, 0.5704], ["N", 0.9995, 0.33, 0.571], ["Ga", 0.1659, 0.6659, 0.5311], ["Ga", 0.3337, 0.9987, 0.5321], ["Ga", 0.1667, 0.1667, 0.5306], ["Ga", 0.3323, 0.5003, 0.5315], ["Ga", 0.499, 0.8346, 0.5315], ["Ga", 0.4995, 0.3323, 0.5307], ["Ga", 0.6657, 0.666, 0.5297], ["Ga", 0.832, 0.9986, 0.5309], ["Ga", 0.6653, 0.1655, 0.5313], ["Ga", 0.8338, 0.4991, 0.5305], ["Ga", 0.0008, 0.8333, 0.5301], ["Ga", 0.0005, 0.3333, 0.5307], ["N", 0.0, 0.5, 0.5176], ["N", 0.1667, 0.8333, 0.5176], ["N", 0.0, 0.0, 0.5176], ["N", 0.1667, 0.3333, 0.5176], ["N", 0.3333, 0.6667, 0.5176], ["N", 0.3333, 0.1667, 0.5176], ["N", 0.5, 0.5, 0.5176], ["N", 0.6667, 0.8333, 0.5176], ["N", 0.5, 0.0, 0.5176], ["N", 0.6667, 0.3333, 0.5176], ["N", 0.8333, 0.6667, 0.5176], ["N", 0.8333, 0.1667, 0.5176], ["Ga", 0.0, 0.5, 0.4768], ["Ga", 0.1667, 0.8333, 0.4768], ["Ga", 0.0, 0.0, 0.4768], ["Ga", 0.1667, 0.3333, 0.4768], ["Ga", 0.3333, 0.6667, 0.4768], ["Ga", 0.3333, 0.1667, 0.4768], ["Ga", 0.5, 0.5, 0.4768], ["Ga", 0.6667, 0.8333, 0.4768], ["Ga", 0.5, 0.0, 0.4768], ["Ga", 0.6667, 0.3333, 0.4768], ["Ga", 0.8333, 0.6667, 0.4768], ["Ga", 0.8333, 0.1667, 0.4768], ["N", 0.1667, 0.6667, 0.4634], ["N", 0.3333, 1.0, 0.4634], ["N", 0.1667, 0.1667, 0.4634], ["N", 0.3333, 0.5, 0.4634], ["N", 0.5, 0.8333, 0.4634], ["N", 0.5, 0.3333, 0.4634], ["N", 0.6667, 0.6667, 0.4634], ["N", 0.8333, 1.0, 0.4634], ["N", 0.6667, 0.1667, 0.4634], ["N", 0.8333, 0.5, 0.4634], ["N", 0.0, 0.8333, 0.4634], ["N", 1.0, 0.3333, 0.4634], ["Ga", 0.1667, 0.6667, 0.4226], ["Ga", 0.3333, 1.0, 0.4226], ["Ga", 0.1667, 0.1667, 0.4226], ["Ga", 0.3333, 0.5, 0.4226], ["Ga", 0.5, 0.8333, 0.4226], ["Ga", 0.5, 0.3333, 0.4226], ["Ga", 0.6667, 0.6667, 0.4226], ["Ga", 0.8333, 1.0, 0.4226], ["Ga", 0.6667, 0.1667, 0.4226], ["Ga", 0.8333, 0.5, 0.4226], ["Ga", 0.0, 0.8333, 0.4226], ["Ga", 1.0, 0.3333, 0.4226], ["N", 0.0, 0.5, 0.4093], ["N", 0.1667, 0.8333, 0.4093], ["N", 0.0, 0.0, 0.4093], ["N", 0.1667, 0.3333, 0.4093], ["N", 0.3333, 0.6667, 0.4093], ["N", 0.3333, 0.1667, 0.4093], ["N", 0.5, 0.5, 0.4093], ["N", 0.6667, 0.8333, 0.4093], ["N", 0.5, 0.0, 0.4093], ["N", 0.6667, 0.3333, 0.4093], ["N", 0.8333, 0.6667, 0.4093], ["N", 0.8333, 0.1667, 0.4093], ["Ga", 0.0, 0.5, 0.3685], ["Ga", 0.1667, 0.8333, 0.3685], ["Ga", 0.0, 0.0, 0.3685], ["Ga", 0.1667, 0.3333, 0.3685], ["Ga", 0.3333, 0.6667, 0.3685], ["Ga", 0.3333, 0.1667, 0.3685], ["Ga", 0.5, 0.5, 0.3685], ["Ga", 0.6667, 0.8333, 0.3685], ["Ga", 0.5, 0.0, 0.3685], ["Ga", 0.6667, 0.3333, 0.3685], ["Ga", 0.8333, 0.6667, 0.3685], ["Ga", 0.8333, 0.1667, 0.3685], ["N", 0.1667, 0.6667, 0.3551], ["N", 0.3333, 1.0, 0.3551], ["N", 0.1667, 0.1667, 0.3551], ["N", 0.3333, 0.5, 0.3551], ["N", 0.5, 0.8333, 0.3551], ["N", 0.5, 0.3333, 0.3551], ["N", 0.6667, 0.6667, 0.3551], ["N", 0.8333, 1.0, 0.3551], ["N", 0.6667, 0.1667, 0.3551], ["N", 0.8333, 0.5, 0.3551], ["N", 0.0, 0.8333, 0.3551], ["N", 1.0, 0.3333, 0.3551], ["H", 0.3333, 1.0, 0.3338], ["H", 0.1667, 0.1667, 0.3338], ["H", 0.3333, 0.5, 0.3338], ["H", 0.5, 0.8333, 0.3338], ["H", 0.6667, 0.6667, 0.3338], ["H", 0.6667, 0.1667, 0.3338], ["H", 0.8333, 0.5, 0.3338], ["H", 0.0, 0.8333, 0.3338], ["H", 1.0, 0.3333, 0.3338], ["Ga", 0.0007, 0.4996, 0.0011], ["Ga", 0.1723, 0.8297, 0.0031], ["Ga", 0.0087, 0.9883, 0.9977], ["Ga", 0.1693, 0.3365, 0.002], ["Ga", 0.341, 0.6707, 0.0024], ["Ga", 0.3241, 0.1548, 0.996], ["Ga", 0.5016, 0.501, 0.001], ["Ga", 0.67, 0.8383, 0.0003], ["Ga", 0.5038, 0.0154, 0.9995], ["Ga", 0.6737, 0.3417, 0.0002], ["Ga", 0.8419, 0.6813, 0.0011], ["Ga", 0.8458, 0.1672, 0.9954], ["N", 0.1699, 0.6632, 0.015], ["N", 0.3337, 0.9999, 0.0144], ["N", 0.1666, 0.1666, 0.0127], ["N", 0.3388, 0.5027, 0.0149], ["N", 0.5047, 0.8451, 0.0133], ["N", 0.4962, 0.3292, 0.0119], ["N", 0.6677, 0.6678, 0.0131], ["N", 0.8428, 0.0014, 0.0115], ["N", 0.6799, 0.1738, 0.0114], ["N", 0.8375, 0.5095, 0.0131], ["N", 0.0106, 0.833, 0.0161], ["N", 0.9998, 0.3325, 0.0133], ["Ga", 0.1668, 0.6661, 0.0549], ["Ga", 0.3338, 0.0008, 0.0544], ["Ga", 0.167, 0.1656, 0.0533], ["Ga", 0.3339, 0.5001, 0.0549], ["Ga", 0.5008, 0.8358, 0.054], ["Ga", 0.4982, 0.3315, 0.0531], ["Ga", 0.6666, 0.6667, 0.0542], ["Ga", 0.8359, 0.0016, 0.0528], ["Ga", 0.6696, 0.1675, 0.053], ["Ga", 0.834, 0.5016, 0.054], ["Ga", 0.0014, 0.8341, 0.0554], ["Ga", 0.999, 0.3321, 0.0538], ["N", 0.0, 0.5, 0.0675], ["N", 0.1667, 0.8333, 0.0675], ["N", 0.0, 0.0, 0.0675], ["N", 0.1667, 0.3333, 0.0675], ["N", 0.3333, 0.6667, 0.0675], ["N", 0.3333, 0.1667, 0.0675], ["N", 0.5, 0.5, 0.0675], ["N", 0.6667, 0.8333, 0.0675], ["N", 0.5, 0.0, 0.0675], ["N", 0.6667, 0.3333, 0.0675], ["N", 0.8333, 0.6667, 0.0675], ["N", 0.8333, 0.1667, 0.0675], ["Ga", 0.0, 0.5, 0.1083], ["Ga", 0.1667, 0.8333, 0.1083], ["Ga", 0.0, 0.0, 0.1083], ["Ga", 0.1667, 0.3333, 0.1083], ["Ga", 0.3333, 0.6667, 0.1083], ["Ga", 0.3333, 0.1667, 0.1083], ["Ga", 0.5, 0.5, 0.1083], ["Ga", 0.6667, 0.8333, 0.1083], ["Ga", 0.5, 0.0, 0.1083], ["Ga", 0.6667, 0.3333, 0.1083], ["Ga", 0.8333, 0.6667, 0.1083], ["Ga", 0.8333, 0.1667, 0.1083], ["N", 0.1667, 0.6667, 0.1217], ["N", 0.3333, 1.0, 0.1217], ["N", 0.1667, 0.1667, 0.1217], ["N", 0.3333, 0.5, 0.1217], ["N", 0.5, 0.8333, 0.1217], ["N", 0.5, 0.3333, 0.1217], ["N", 0.6667, 0.6667, 0.1217], ["N", 0.8333, 1.0, 0.1217], ["N", 0.6667, 0.1667, 0.1217], ["N", 0.8333, 0.5, 0.1217], ["N", 0.0, 0.8333, 0.1217], ["N", 1.0, 0.3333, 0.1217], ["Ga", 0.1667, 0.6667, 0.1625], ["Ga", 0.3333, 1.0, 0.1625], ["Ga", 0.1667, 0.1667, 0.1625], ["Ga", 0.3333, 0.5, 0.1625], ["Ga", 0.5, 0.8333, 0.1625], ["Ga", 0.5, 0.3333, 0.1625], ["Ga", 0.6667, 0.6667, 0.1625], ["Ga", 0.8333, 1.0, 0.1625], ["Ga", 0.6667, 0.1667, 0.1625], ["Ga", 0.8333, 0.5, 0.1625], ["Ga", 0.0, 0.8333, 0.1625], ["Ga", 1.0, 0.3333, 0.1625], ["N", 0.0, 0.5, 0.1758], ["N", 0.1667, 0.8333, 0.1758], ["N", 0.0, 0.0, 0.1758], ["N", 0.1667, 0.3333, 0.1758], ["N", 0.3333, 0.6667, 0.1758], ["N", 0.3333, 0.1667, 0.1758], ["N", 0.5, 0.5, 0.1758], ["N", 0.6667, 0.8333, 0.1758], ["N", 0.5, 0.0, 0.1758], ["N", 0.6667, 0.3333, 0.1758], ["N", 0.8333, 0.6667, 0.1758], ["N", 0.8333, 0.1667, 0.1758], ["Ga", 0.0, 0.5, 0.2166], ["Ga", 0.1667, 0.8333, 0.2166], ["Ga", 0.0, 0.0, 0.2166], ["Ga", 0.1667, 0.3333, 0.2166], ["Ga", 0.3333, 0.6667, 0.2166], ["Ga", 0.3333, 0.1667, 0.2166], ["Ga", 0.5, 0.5, 0.2166], ["Ga", 0.6667, 0.8333, 0.2166], ["Ga", 0.5, 0.0, 0.2166], ["Ga", 0.6667, 0.3333, 0.2166], ["Ga", 0.8333, 0.6667, 0.2166], ["Ga", 0.8333, 0.1667, 0.2166], ["N", 0.1667, 0.6667, 0.23], ["N", 0.3333, 1.0, 0.23], ["N", 0.1667, 0.1667, 0.23], ["N", 0.3333, 0.5, 0.23], ["N", 0.5, 0.8333, 0.23], ["N", 0.5, 0.3333, 0.23], ["N", 0.6667, 0.6667, 0.23], ["N", 0.8333, 1.0, 0.23], ["N", 0.6667, 0.1667, 0.23], ["N", 0.8333, 0.5, 0.23], ["N", 0.0, 0.8333, 0.23], ["N", 1.0, 0.3333, 0.23], ["H", 0.3333, 1.0, 0.2513], ["H", 0.1667, 0.1667, 0.2513], ["H", 0.3333, 0.5, 0.2513], ["H", 0.5, 0.8333, 0.2513], ["H", 0.6667, 0.6667, 0.2513], ["H", 0.6667, 0.1667, 0.2513], ["H", 0.8333, 0.5, 0.2513], ["H", 0.0, 0.8333, 0.2513], ["H", 1.0, 0.3333, 0.2513], ["O", 0.5413, 0.434, 0.7273], ["Ge", 0.7985, 0.6233, 0.7851], ["O", 0.2342, 0.9389, 0.69], ["O", 0.5162, 0.2623, 0.8312], ["O", 0.6382, 0.8343, 0.9631], ["Ge", 0.3339, 0.6081, 0.9019], ["O", 0.1752, 0.7936, 0.963], ["Ge", 0.1824, 0.9288, 0.9411], ["O", 0.534, 0.0394, 0.6884], ["O", 0.4143, 0.0403, 0.8641], ["Ge", 0.9671, 0.815, 0.6402], ["O", 0.3758, 0.2633, 0.9545], ["O", 0.4818, 0.5301, 0.9601], ["O", 0.7298, 0.1589, 0.7849], ["Ge", 0.4992, 0.9024, 0.7109], ["Ge", 0.7586, 0.0982, 0.7538], ["Ge", 0.8748, 0.824, 0.9343], ["O", 0.3283, 0.6615, 0.9643], ["O", 0.5432, 0.7935, 0.6914], ["Ge", 0.5826, 0.6954, 0.9412], ["O", 0.3241, 0.4409, 0.9104], ["O", 0.1636, 0.6504, 0.6764], ["O", 0.6493, 0.5465, 0.6638], ["Ge", 0.1706, 0.6326, 0.9511], ["O", 0.6849, 0.3571, 0.6221], ["O", 0.1407, 0.2869, 0.6234], ["Ga", 0.1673, 0.6486, 0.8557], ["Ge", 0.1628, 0.1536, 0.6371], ["Ge", 0.9246, 0.133, 0.9251], ["O", 0.1191, 0.1066, 0.6715], ["Ge", 0.5754, 0.133, 0.6575], ["O", 0.4697, 0.0953, 0.9667], ["O", 0.0601, 0.4186, 0.7728], ["O", 0.1283, 0.9514, 0.7724], ["Ga", 0.6676, 0.8112, 0.7826], ["O", 0.559, 0.6889, 0.7554], ["O", 0.625, 0.4823, 0.7898], ["O", 0.8497, 0.1681, 0.6211], ["O", 0.0946, 0.7787, 0.6234], ["O", 0.841, 0.2379, 0.7313], ["O", 0.7711, 0.8307, 0.6548], ["O", 0.0149, 0.9483, 0.7214], ["O", 0.5767, 0.7377, 0.6173], ["O", 0.9674, 0.7702, 0.6739], ["O", 0.5232, 0.0387, 0.6269], ["O", 0.7689, 0.319, 0.8653], ["Ge", 0.3467, 0.775, 0.8053], ["Ge", 0.3198, 0.3822, 0.9454], ["Ga", 0.1538, 0.6552, 0.64], ["O", 0.1924, 0.6192, 0.9155], ["O", 0.8223, 0.0246, 0.6986], ["O", 0.3947, 0.2069, 0.7704], ["Ge", 0.0652, 0.5563, 0.7911], ["O", 0.0127, 0.315, 0.6729], ["Ga", 0.9184, 0.7514, 0.713], ["O", 0.891, 0.1856, 0.8922], ["O", 0.7351, 0.7265, 0.7071], ["O", 0.8446, 0.9512, 0.9207], ["O", 0.8175, 0.693, 0.6196], ["O", 0.069, 0.1885, 0.7554], ["O", 0.1798, 0.3593, 0.9641], ["O", 0.5139, 0.4794, 0.6215], ["Ge", 0.3826, 0.3077, 0.7434], ["Ge", 0.6281, 0.6102, 0.7355], ["O", 0.3301, 0.8002, 0.7222], ["O", 0.3009, 0.5889, 0.8114], ["Ge", 0.9211, 0.3096, 0.6432], ["O", 0.7611, 0.2435, 0.6656], ["O", 0.4099, 0.9825, 0.7955], ["O", 0.2983, 0.1978, 0.8768], ["O", 0.5386, 0.8505, 0.8015], ["Ga", 0.5996, 0.046, 0.8096], ["O", 0.3185, 0.4194, 0.7519], ["Ge", 0.7399, 0.1503, 0.8735], ["O", 0.529, 0.2396, 0.9116], ["Ge", 0.5869, 0.4396, 0.8252], ["O", 0.7947, 0.768, 0.7987], ["O", 0.6794, 0.3835, 0.9627], ["O", 0.5051, 0.244, 0.6651], ["Ge", 0.5326, 0.2514, 0.9475], ["O", 0.7636, 0.5334, 0.8374], ["O", 0.5931, 0.9686, 0.7415], ["Ga", 0.1923, 0.273, 0.8858], ["O", 0.2673, 0.8002, 0.8346], ["O", 0.8165, 0.9723, 0.7643], ["O", 0.9156, 0.5655, 0.7847], ["O", 0.3094, 0.7033, 0.6216], ["O", 0.2243, 0.3187, 0.8052], ["Ge", 0.2984, 0.4526, 0.8307], ["O", 0.1049, 0.1961, 0.9186], ["Ge", 0.4616, 0.0678, 0.8988], ["Ge", 0.1837, 0.7663, 0.7024], ["O", 0.0023, 0.476, 0.6249], ["O", 0.1687, 0.0265, 0.9687], ["O", 0.0053, 0.6048, 0.874], ["O", 0.3149, 0.9533, 0.9183], ["O", 0.6114, 0.0528, 0.8993], ["O", 0.3133, 0.1661, 0.623], ["O", 0.5003, 0.7236, 0.9133], ["O", 0.21, 0.714, 0.7803], ["Ge", 0.167, 0.3441, 0.7729], ["O", 0.7971, 0.6511, 0.7481], ["O", 0.7173, 0.6703, 0.9275], ["O", 0.0371, 0.6936, 0.7234], ["O", 0.1745, 0.3658, 0.8571], ["O", 0.0258, 0.508, 0.8279], ["O", 0.0096, 0.51, 0.963], ["Ge", 0.1701, 0.0462, 0.7006], ["O", 0.0201, 0.9824, 0.6227], ["O", 0.6881, 0.0593, 0.8425], ["O", 0.0317, 0.8475, 0.9205], ["O", 0.4714, 0.4899, 0.839], ["O", 0.3172, 0.6303, 0.8673], ["O", 0.2371, 0.0699, 0.8222], ["Ga", 0.866, 0.2068, 0.6959], ["Ge", 0.8797, 0.483, 0.8517], ["Ge", 0.7215, 0.8581, 0.6875], ["O", 0.2977, 0.1961, 0.7157], ["Ge", 0.2901, 0.0479, 0.7889], ["O", 0.8885, 0.8202, 0.9711], ["Ge", 0.3576, 0.1464, 0.8487], ["Ge", 0.6535, 0.6649, 0.6376], ["O", 0.8733, 0.1678, 0.957], ["Ge", 0.5785, 0.3906, 0.6439], ["Ga", 0.0069, 0.0065, 0.7593]]}, "structure_after_r2scan": {"lattice_angstrom": [[9.567, 5.524, 0.0], [-9.567, 5.524, 0.0], [0.0, 0.0, 47.953]], "sites_fractional": [["Ga", 0.9977, 0.4966, 0.5851], ["Ga", 0.1608, 0.8278, 0.5849], ["Ga", 0.9965, 0.997, 0.5829], ["Ga", 0.1636, 0.33, 0.5857], ["Ga", 0.3333, 0.6685, 0.5871], ["Ga", 0.328, 0.1641, 0.5854], ["Ga", 0.4968, 0.4969, 0.5837], ["Ga", 0.6553, 0.8247, 0.5838], ["Ga", 0.5015, 0.0055, 0.5883], ["Ga", 0.6647, 0.3335, 0.5846], ["Ga", 0.8293, 0.6657, 0.5817], ["Ga", 0.8317, 0.166, 0.584], ["N", 0.1617, 0.6636, 0.5718], ["N", 0.3295, 0.9966, 0.5736], ["N", 0.1623, 0.1638, 0.571], ["N", 0.3302, 0.4988, 0.5727], ["N", 0.4949, 0.8381, 0.5721], ["N", 0.4955, 0.3281, 0.5714], ["N", 0.6628, 0.6615, 0.5695], ["N", 0.8272, 0.9941, 0.5725], ["N", 0.6653, 0.1675, 0.5717], ["N", 0.8335, 0.5001, 0.5717], ["N", 0.998, 0.8322, 0.5707], ["N", 0.0, 0.3332, 0.5714], ["Ga", 0.1662, 0.6661, 0.5313], ["Ga", 0.3336, 0.9996, 0.532], ["Ga", 0.1669, 0.1671, 0.5307], ["Ga", 0.3326, 0.5002, 0.5316], ["Ga", 0.4984, 0.8344, 0.5316], ["Ga", 0.4994, 0.3325, 0.5309], ["Ga", 0.6658, 0.6659, 0.5298], ["Ga", 0.8321, 0.999, 0.531], ["Ga", 0.6656, 0.1661, 0.5312], ["Ga", 0.8337, 0.4996, 0.5308], ["Ga", 0.0006, 0.8334, 0.5302], ["Ga", 0.0007, 0.3339, 0.5309], ["N", 0.0, 0.5, 0.5176], ["N", 0.1667, 0.8333, 0.5176], ["N", 0.0, 0.0, 0.5176], ["N", 0.1667, 0.3333, 0.5176], ["N", 0.3333, 0.6667, 0.5176], ["N", 0.3333, 0.1667, 0.5176], ["N", 0.5, 0.5, 0.5176], ["N", 0.6667, 0.8333, 0.5176], ["N", 0.5, 0.0, 0.5176], ["N", 0.6667, 0.3333, 0.5176], ["N", 0.8333, 0.6667, 0.5176], ["N", 0.8333, 0.1667, 0.5176], ["Ga", 0.0, 0.5, 0.4768], ["Ga", 0.1667, 0.8333, 0.4768], ["Ga", 0.0, 0.0, 0.4768], ["Ga", 0.1667, 0.3333, 0.4768], ["Ga", 0.3333, 0.6667, 0.4768], ["Ga", 0.3333, 0.1667, 0.4768], ["Ga", 0.5, 0.5, 0.4768], ["Ga", 0.6667, 0.8333, 0.4768], ["Ga", 0.5, 0.0, 0.4768], ["Ga", 0.6667, 0.3333, 0.4768], ["Ga", 0.8333, 0.6667, 0.4768], ["Ga", 0.8333, 0.1667, 0.4768], ["N", 0.1667, 0.6667, 0.4634], ["N", 0.3333, 1.0, 0.4634], ["N", 0.1667, 0.1667, 0.4634], ["N", 0.3333, 0.5, 0.4634], ["N", 0.5, 0.8333, 0.4634], ["N", 0.5, 0.3333, 0.4634], ["N", 0.6667, 0.6667, 0.4634], ["N", 0.8333, 1.0, 0.4634], ["N", 0.6667, 0.1667, 0.4634], ["N", 0.8333, 0.5, 0.4634], ["N", 0.0, 0.8333, 0.4634], ["N", 1.0, 0.3333, 0.4634], ["Ga", 0.1667, 0.6667, 0.4226], ["Ga", 0.3333, 1.0, 0.4226], ["Ga", 0.1667, 0.1667, 0.4226], ["Ga", 0.3333, 0.5, 0.4226], ["Ga", 0.5, 0.8333, 0.4226], ["Ga", 0.5, 0.3333, 0.4226], ["Ga", 0.6667, 0.6667, 0.4226], ["Ga", 0.8333, 1.0, 0.4226], ["Ga", 0.6667, 0.1667, 0.4226], ["Ga", 0.8333, 0.5, 0.4226], ["Ga", 0.0, 0.8333, 0.4226], ["Ga", 1.0, 0.3333, 0.4226], ["N", 0.0, 0.5, 0.4093], ["N", 0.1667, 0.8333, 0.4093], ["N", 0.0, 0.0, 0.4093], ["N", 0.1667, 0.3333, 0.4093], ["N", 0.3333, 0.6667, 0.4093], ["N", 0.3333, 0.1667, 0.4093], ["N", 0.5, 0.5, 0.4093], ["N", 0.6667, 0.8333, 0.4093], ["N", 0.5, 0.0, 0.4093], ["N", 0.6667, 0.3333, 0.4093], ["N", 0.8333, 0.6667, 0.4093], ["N", 0.8333, 0.1667, 0.4093], ["Ga", 0.0, 0.5, 0.3685], ["Ga", 0.1667, 0.8333, 0.3685], ["Ga", 0.0, 0.0, 0.3685], ["Ga", 0.1667, 0.3333, 0.3685], ["Ga", 0.3333, 0.6667, 0.3685], ["Ga", 0.3333, 0.1667, 0.3685], ["Ga", 0.5, 0.5, 0.3685], ["Ga", 0.6667, 0.8333, 0.3685], ["Ga", 0.5, 0.0, 0.3685], ["Ga", 0.6667, 0.3333, 0.3685], ["Ga", 0.8333, 0.6667, 0.3685], ["Ga", 0.8333, 0.1667, 0.3685], ["N", 0.1667, 0.6667, 0.3551], ["N", 0.3333, 1.0, 0.3551], ["N", 0.1667, 0.1667, 0.3551], ["N", 0.3333, 0.5, 0.3551], ["N", 0.5, 0.8333, 0.3551], ["N", 0.5, 0.3333, 0.3551], ["N", 0.6667, 0.6667, 0.3551], ["N", 0.8333, 1.0, 0.3551], ["N", 0.6667, 0.1667, 0.3551], ["N", 0.8333, 0.5, 0.3551], ["N", 0.0, 0.8333, 0.3551], ["N", 1.0, 0.3333, 0.3551], ["H", 0.3333, 1.0, 0.3338], ["H", 0.1667, 0.1667, 0.3338], ["H", 0.3333, 0.5, 0.3338], ["H", 0.5, 0.8333, 0.3338], ["H", 0.6667, 0.6667, 0.3338], ["H", 0.6667, 0.1667, 0.3338], ["H", 0.8333, 0.5, 0.3338], ["H", 0.0, 0.8333, 0.3338], ["H", 1.0, 0.3333, 0.3338], ["Ga", 0.001, 0.5009, 0.0009], ["Ga", 0.1728, 0.8338, 0.0003], ["Ga", 0.0054, 0.9859, 0.9973], ["Ga", 0.1665, 0.3352, 0.003], ["Ga", 0.3393, 0.6694, 0.0018], ["Ga", 0.3227, 0.1587, 0.9985], ["Ga", 0.5029, 0.5016, 0.0029], ["Ga", 0.668, 0.8362, 0.9994], ["Ga", 0.5048, 0.0119, 0.9984], ["Ga", 0.6735, 0.3408, 0.001], ["Ga", 0.8404, 0.6813, 0.0012], ["Ga", 0.8429, 0.1667, 0.9961], ["N", 0.1702, 0.6671, 0.0141], ["N", 0.3361, 0.0019, 0.0134], ["N", 0.1627, 0.1636, 0.0132], ["N", 0.3373, 0.502, 0.0152], ["N", 0.5032, 0.843, 0.013], ["N", 0.4985, 0.3307, 0.0134], ["N", 0.6684, 0.6692, 0.0137], ["N", 0.8403, 0.9998, 0.0113], ["N", 0.6775, 0.1719, 0.0118], ["N", 0.8374, 0.5099, 0.013], ["N", 0.0108, 0.8324, 0.0156], ["N", 0.9982, 0.3329, 0.0136], ["Ga", 0.167, 0.6672, 0.0543], ["Ga", 0.3338, 0.0003, 0.0539], ["Ga", 0.166, 0.1651, 0.0538], ["Ga", 0.3336, 0.5004, 0.0551], ["Ga", 0.5006, 0.8356, 0.0537], ["Ga", 0.4991, 0.3321, 0.054], ["Ga", 0.6671, 0.6675, 0.0545], ["Ga", 0.8352, 0.0009, 0.0527], ["Ga", 0.6686, 0.1666, 0.0531], ["Ga", 0.834, 0.5018, 0.054], ["Ga", 0.002, 0.834, 0.055], ["Ga", 0.9985, 0.3323, 0.0541], ["N", 0.0, 0.5, 0.0675], ["N", 0.1667, 0.8333, 0.0675], ["N", 0.0, 0.0, 0.0675], ["N", 0.1667, 0.3333, 0.0675], ["N", 0.3333, 0.6667, 0.0675], ["N", 0.3333, 0.1667, 0.0675], ["N", 0.5, 0.5, 0.0675], ["N", 0.6667, 0.8333, 0.0675], ["N", 0.5, 0.0, 0.0675], ["N", 0.6667, 0.3333, 0.0675], ["N", 0.8333, 0.6667, 0.0675], ["N", 0.8333, 0.1667, 0.0675], ["Ga", 0.0, 0.5, 0.1083], ["Ga", 0.1667, 0.8333, 0.1083], ["Ga", 0.0, 0.0, 0.1083], ["Ga", 0.1667, 0.3333, 0.1083], ["Ga", 0.3333, 0.6667, 0.1083], ["Ga", 0.3333, 0.1667, 0.1083], ["Ga", 0.5, 0.5, 0.1083], ["Ga", 0.6667, 0.8333, 0.1083], ["Ga", 0.5, 0.0, 0.1083], ["Ga", 0.6667, 0.3333, 0.1083], ["Ga", 0.8333, 0.6667, 0.1083], ["Ga", 0.8333, 0.1667, 0.1083], ["N", 0.1667, 0.6667, 0.1217], ["N", 0.3333, 1.0, 0.1217], ["N", 0.1667, 0.1667, 0.1217], ["N", 0.3333, 0.5, 0.1217], ["N", 0.5, 0.8333, 0.1217], ["N", 0.5, 0.3333, 0.1217], ["N", 0.6667, 0.6667, 0.1217], ["N", 0.8333, 1.0, 0.1217], ["N", 0.6667, 0.1667, 0.1217], ["N", 0.8333, 0.5, 0.1217], ["N", 0.0, 0.8333, 0.1217], ["N", 1.0, 0.3333, 0.1217], ["Ga", 0.1667, 0.6667, 0.1625], ["Ga", 0.3333, 1.0, 0.1625], ["Ga", 0.1667, 0.1667, 0.1625], ["Ga", 0.3333, 0.5, 0.1625], ["Ga", 0.5, 0.8333, 0.1625], ["Ga", 0.5, 0.3333, 0.1625], ["Ga", 0.6667, 0.6667, 0.1625], ["Ga", 0.8333, 1.0, 0.1625], ["Ga", 0.6667, 0.1667, 0.1625], ["Ga", 0.8333, 0.5, 0.1625], ["Ga", 0.0, 0.8333, 0.1625], ["Ga", 1.0, 0.3333, 0.1625], ["N", 0.0, 0.5, 0.1758], ["N", 0.1667, 0.8333, 0.1758], ["N", 0.0, 0.0, 0.1758], ["N", 0.1667, 0.3333, 0.1758], ["N", 0.3333, 0.6667, 0.1758], ["N", 0.3333, 0.1667, 0.1758], ["N", 0.5, 0.5, 0.1758], ["N", 0.6667, 0.8333, 0.1758], ["N", 0.5, 0.0, 0.1758], ["N", 0.6667, 0.3333, 0.1758], ["N", 0.8333, 0.6667, 0.1758], ["N", 0.8333, 0.1667, 0.1758], ["Ga", 0.0, 0.5, 0.2166], ["Ga", 0.1667, 0.8333, 0.2166], ["Ga", 0.0, 0.0, 0.2166], ["Ga", 0.1667, 0.3333, 0.2166], ["Ga", 0.3333, 0.6667, 0.2166], ["Ga", 0.3333, 0.1667, 0.2166], ["Ga", 0.5, 0.5, 0.2166], ["Ga", 0.6667, 0.8333, 0.2166], ["Ga", 0.5, 0.0, 0.2166], ["Ga", 0.6667, 0.3333, 0.2166], ["Ga", 0.8333, 0.6667, 0.2166], ["Ga", 0.8333, 0.1667, 0.2166], ["N", 0.1667, 0.6667, 0.23], ["N", 0.3333, 1.0, 0.23], ["N", 0.1667, 0.1667, 0.23], ["N", 0.3333, 0.5, 0.23], ["N", 0.5, 0.8333, 0.23], ["N", 0.5, 0.3333, 0.23], ["N", 0.6667, 0.6667, 0.23], ["N", 0.8333, 1.0, 0.23], ["N", 0.6667, 0.1667, 0.23], ["N", 0.8333, 0.5, 0.23], ["N", 0.0, 0.8333, 0.23], ["N", 1.0, 0.3333, 0.23], ["H", 0.3333, 1.0, 0.2513], ["H", 0.1667, 0.1667, 0.2513], ["H", 0.3333, 0.5, 0.2513], ["H", 0.5, 0.8333, 0.2513], ["H", 0.6667, 0.6667, 0.2513], ["H", 0.6667, 0.1667, 0.2513], ["H", 0.8333, 0.5, 0.2513], ["H", 0.0, 0.8333, 0.2513], ["H", 1.0, 0.3333, 0.2513], ["O", 0.5044, 0.4457, 0.7262], ["Ge", 0.814, 0.6497, 0.7822], ["O", 0.2337, 0.9692, 0.6972], ["O", 0.5146, 0.3191, 0.8317], ["O", 0.622, 0.8196, 0.9627], ["Ge", 0.3136, 0.5649, 0.8986], ["O", 0.1761, 0.7838, 0.9595], ["Ge", 0.1715, 0.9176, 0.9389], ["O", 0.505, 0.023, 0.685], ["O", 0.4393, 0.0876, 0.8603], ["Ge", 0.9769, 0.822, 0.6397], ["O", 0.3775, 0.2468, 0.9607], ["O", 0.4857, 0.521, 0.9624], ["O", 0.7262, 0.1909, 0.7852], ["Ge", 0.4889, 0.9157, 0.7127], ["Ge", 0.7536, 0.1287, 0.7542], ["Ge", 0.8614, 0.8203, 0.9343], ["O", 0.3239, 0.6478, 0.9639], ["O", 0.533, 0.7975, 0.6973], ["Ge", 0.5674, 0.6807, 0.9407], ["O", 0.3347, 0.4107, 0.9146], ["O", 0.1743, 0.6872, 0.6773], ["O", 0.6555, 0.554, 0.6644], ["Ge", 0.1683, 0.6179, 0.9494], ["O", 0.6847, 0.3597, 0.6225], ["O", 0.137, 0.2898, 0.6235], ["Ga", 0.1793, 0.6931, 0.8584], ["Ge", 0.1611, 0.1596, 0.6379], ["Ge", 0.9101, 0.1245, 0.9258], ["O", 0.1138, 0.1181, 0.6723], ["Ge", 0.5664, 0.1345, 0.6569], ["O", 0.4818, 0.0662, 0.9623], ["O", 0.0581, 0.4174, 0.7826], ["O", 0.1444, 0.9574, 0.7681], ["Ga", 0.6752, 0.844, 0.7798], ["O", 0.5618, 0.7043, 0.7566], ["O", 0.6465, 0.5587, 0.7971], ["O", 0.8427, 0.1734, 0.6215], ["O", 0.1022, 0.7842, 0.6237], ["O", 0.8541, 0.2635, 0.7316], ["O", 0.7539, 0.8369, 0.6565], ["O", 0.9933, 0.9562, 0.7243], ["O", 0.577, 0.7405, 0.6168], ["O", 0.9722, 0.7969, 0.6744], ["O", 0.5145, 0.0423, 0.626], ["O", 0.7826, 0.3505, 0.8698], ["Ge", 0.353, 0.8016, 0.8057], ["Ge", 0.3281, 0.3701, 0.9498], ["Ga", 0.1554, 0.6557, 0.6413], ["O", 0.1776, 0.5787, 0.9145], ["O", 0.8096, 0.0366, 0.6985], ["O", 0.4097, 0.2143, 0.766], ["Ge", 0.0664, 0.5688, 0.7952], ["O", 0.0077, 0.3316, 0.6728], ["Ga", 0.9096, 0.7628, 0.7127], ["O", 0.8863, 0.1932, 0.8941], ["O", 0.7283, 0.7376, 0.7085], ["O", 0.8227, 0.9427, 0.9207], ["O", 0.8208, 0.704, 0.6205], ["O", 0.0775, 0.1719, 0.7788], ["O", 0.1791, 0.3444, 0.9651], ["O", 0.5174, 0.4855, 0.6221], ["Ge", 0.3626, 0.3178, 0.7463], ["Ge", 0.6169, 0.6165, 0.7356], ["O", 0.3219, 0.8159, 0.7256], ["O", 0.3198, 0.6239, 0.8118], ["Ge", 0.9102, 0.3153, 0.6433], ["O", 0.7507, 0.2433, 0.6662], ["O", 0.4192, 0.9953, 0.7944], ["O", 0.2629, 0.174, 0.8732], ["O", 0.5536, 0.8749, 0.8024], ["Ga", 0.6111, 0.0672, 0.8105], ["O", 0.312, 0.4203, 0.7649], ["Ge", 0.7418, 0.1746, 0.8753], ["O", 0.4997, 0.2398, 0.9135], ["Ge", 0.6052, 0.4997, 0.8319], ["O", 0.8489, 0.826, 0.7856], ["O", 0.6769, 0.3657, 0.9629], ["O", 0.5025, 0.2503, 0.6652], ["Ge", 0.5294, 0.2304, 0.9488], ["O", 0.7756, 0.5738, 0.8458], ["O", 0.5853, 0.0074, 0.7415], ["Ga", 0.1909, 0.2621, 0.8912], ["O", 0.2828, 0.8357, 0.8358], ["O", 0.8101, 0.0057, 0.7628], ["O", 0.9114, 0.5721, 0.7885], ["O", 0.299, 0.6677, 0.6234], ["O", 0.2336, 0.3619, 0.8218], ["Ge", 0.327, 0.5247, 0.8399], ["O", 0.0857, 0.1697, 0.9205], ["Ge", 0.45, 0.0803, 0.8963], ["Ge", 0.1809, 0.7903, 0.7049], ["O", 0.9934, 0.483, 0.6257], ["O", 0.163, 0.0061, 0.9689], ["O", 0.0211, 0.646, 0.8782], ["O", 0.296, 0.952, 0.9126], ["O", 0.6051, 0.0741, 0.8992], ["O", 0.3103, 0.1696, 0.6237], ["O", 0.4765, 0.6881, 0.912], ["O", 0.2033, 0.7277, 0.783], ["Ge", 0.1676, 0.345, 0.7878], ["O", 0.7759, 0.6233, 0.746], ["O", 0.708, 0.6631, 0.9275], ["O", 0.0267, 0.7048, 0.7236], ["O", 0.2217, 0.4215, 0.8725], ["O", 0.0352, 0.5421, 0.8328], ["O", 0.0078, 0.5021, 0.9629], ["Ge", 0.1494, 0.0619, 0.7042], ["O", 0.0219, 0.9874, 0.623], ["O", 0.7049, 0.0952, 0.8429], ["O", 0.016, 0.8413, 0.9199], ["O", 0.5003, 0.5592, 0.847], ["O", 0.3295, 0.6615, 0.8663], ["O", 0.2519, 0.0956, 0.8174], ["Ga", 0.8645, 0.2209, 0.6962], ["Ge", 0.8909, 0.5177, 0.8574], ["Ge", 0.7083, 0.8676, 0.689], ["O", 0.2387, 0.2203, 0.7211], ["Ge", 0.3006, 0.0588, 0.7852], ["O", 0.8794, 0.8189, 0.971], ["Ge", 0.3607, 0.1768, 0.8453], ["Ge", 0.6546, 0.6733, 0.6386], ["O", 0.8645, 0.1627, 0.9578], ["Ge", 0.5817, 0.3981, 0.6444], ["Ga", 0.9967, 0.9964, 0.7655]]}, "definitions": "The barrier for holes is the channel's valence edge less the insulator's, and that for electrons is the insulator's conduction edge less the channel's. By our own rule, the glass's valence edge passes over one filled level for every 20 anions, which in oxides usually puts it 0.2 to 0.7 eV under the highest, and with nitrogen can put it further. Its conduction edge passes over up to as many empty levels that are spread over fewer than ten atoms.", "run_times": ["r²SCAN and HSE06 on the channel's crystal (4 atoms): 11 s on 16 vCPUs (Intel Xeon).", "melt, quench and vibrations of the glass with PET-MAD, 6 runs (116 atoms): 2,028 to 2,430 s each on 4 vCPUs (AMD EPYC).", "r²SCAN relaxation of the glass in the DFT code, 6 runs (116 atoms): 195 to 806 s each on 16 vCPUs (Intel Xeon).", "levels of the glass in the DFT code, once with HSE06 and twice with dielectric-dependent PBE0, 6 runs (116 atoms): 543 to 929 s each on 16 vCPUs (AMD EPYC, Intel Xeon).", "melt and quench of the insulator on the channel with PET-MAD, 10 runs (293 atoms): 1,124 to 2,746 s each on 16 vCPUs (AMD EPYC).", "r²SCAN relaxation of the stack in the DFT code, 10 runs (383 atoms): 387 to 707 s each on 16 vCPUs (Intel Xeon)."]}